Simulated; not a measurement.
{"formula": "PdSn5As4", "space_group": "I4/mmm", "property": "Bader charges", "method": {"name": "r²SCAN, with Bader's analysis of the density", "program": "our DFT code", "known_error": "In our tests on over 100 crystals, our DFT code's and VASP's mean charges of an element differed by 0.01 e in the median, and by about 0.3 e at most, in perchlorates, where our DFT code's match a calculation with all the electrons."}, "notes": ["Sites are numbered by element in the order of the structure's list, and are given only where an element's atoms differ by 0.05 e or more.", "A Bader charge is not an oxidation state: in a salt it's usually smaller, and in an alloy it also counts how the atoms share the space.", "Our own script averages the atoms' charges, and gives any maximum of the density on a bond between two like atoms of a non-metal or metalloid to those atoms.", "Electrons between the atoms, as in an electride, count as an atom's unless the density has a maximum there.", "The values leave out spin–orbit coupling."], "structure": {"cell": {"a": 4.009, "c": 28.626}, "sites": [["Pd", "2a", 0, 0, 0], ["Sn", "2b", 0, 0, 0.5], ["Sn", "4e", 0, 0, 0.0953], ["Sn", "4e", 0, 0, 0.2991], ["As", "4e", 0, 0, 0.1985], ["As", "4e", 0, 0, 0.3966]], "relaxed_in": "r²SCAN", "starting_structure": "a calculated one from the Alexandria database"}, "values": {"mean_charges_e": {"Pd": -0.63, "Sn": 0.72, "As": -0.74}, "charges_of_unlike_sites_e": {"Sn1": 0.61, "Sn2": 0.72, "Sn3": 0.77}, "mean_basin_volumes_Å3": {"Pd": 22.7, "Sn": 21.5, "As": 25.0}}, "ground_state": {"method": "r²SCAN", "program": "our DFT code", "energy_above_hull_meV_per_atom": 90, "magnetic_order": "none"}, "run_times": {"this_property": ["Our DFT code, r²SCAN single point with Bader charges (10 atoms, 400 k-points): 25 s on 4 vCPUs (AMD EPYC)."]}}